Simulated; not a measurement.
{"formula": "Cu7Ag2", "space_group": "I4/mmm", "property": "plasma frequency and Fermi velocity", "method": {"name": "r²SCAN", "program": "The DFT code and BoltzTraP2 26.3.1", "known_error": "In our tests on 28 metals, its plasma frequencies missed the measured ones by 13% in the median and were mostly too high, most of all in the magnets Fe and FeSn, at 1.7 and 2.6 times the measured."}, "notes": ["BoltzTraP2 interpolated the bands from 8652 irreducible k-points. The sums over the Fermi surface are at 300 K, without spin–orbit coupling. The plasma frequency is Drude's, unscreened. All electrons are taken to have one mean free path λ, which isn't calculated. Correlations that make electrons heavier are left out."], "values": {"plasma_frequency_eV": 8.55, "rms_fermi_velocity_1e5_m_per_s": 11.2, "resistivity_times_mean_free_path_1e-16_ohm_m2": 7.65, "lowest_plasma_frequency_eV": 8.23, "highest_plasma_frequency_eV": 8.7, "resistivity_times_mean_free_path_along_best_axis_1e-16_ohm_m2": 7.19, "resistivity_times_mean_free_path_along_worst_axis_1e-16_ohm_m2": 8.78}, "structure": {"cell": {"a": 2.766, "c": 30.073}, "sites": [["Cu", "2a", 0, 0, 0], ["Cu", "4e", 0, 0, 0.1005], ["Cu", "4e", 0, 0, 0.3491], ["Cu", "4e", 0, 0, 0.4497], ["Ag", "4e", 0, 0, 0.2134]], "relaxed_in": "r²SCAN", "starting_structure": "a calculated one from the Open Quantum Materials Database"}, "ground_state": {"method": "r²SCAN", "program": "dft", "energy_above_hull_meV_per_atom": 55, "magnetic_order": "none"}, "notes_on_the_results": {"notes": ["The plasma frequency is 8.70 eV in the ab plane and 8.23 along c, with a root mean square of 8.55. On their own k-mesh, these sums have 0.29 states per eV and atom at the Fermi level.", "The resistivity times λ is 7.19 × 10⁻¹⁶ Ω m² in the ab plane and 8.78 along c, with a harmonic mean of 7.65."]}, "run_times": {"this_property": ["r²SCAN single point with band energies (9 atoms, 400 k-points, bands at 80 k-points): 18 s on 4 vCPUs (AMD EPYC).", "r²SCAN single point with band energies, 24 runs (9 atoms, 400 k-points): from 9 s (bands at 210 k-points) to 26 s (bands at 527 k-points) on 16 vCPUs, summing to 6.5 min.", "BoltzTraP2, band interpolation and Boltzmann transport, 5 runs (9 atoms, 9 bands): from 15 s (80 irreducible k-points) to 91 s (3,099 irreducible k-points) on 4 vCPUs (AMD EPYC), summing to 2.7 min.", "BoltzTraP2, band interpolation and Boltzmann transport (9 atoms, 9 bands, 8,652 irreducible k-points): 7.0 min on 32 vCPUs (AMD EPYC).", "Together these used 5.7 vCPU-hours."]}}